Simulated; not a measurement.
{"formula": "Zn2PN3", "space_group": "Cmc2_1", "property": "refractive index and optical absorption", "method": {"name": "r²SCAN by independent particles, moved to HSE06's gap, without excitons, local fields, phonons or spin–orbit coupling", "program": "dft", "known_error": "In our tests on 54 crystals with direct gaps over 1.2 eV, it missed the refractive index measured below the gap by 3% on average, while Abbe numbers were about a quarter too high, and absorption near the edge was often only half the measured."}, "notes": ["The remaining notes are on the crystal's structure and ground state.", "The gap in r²SCAN is typically 20 to 30% too narrow, by our tests."], "structure": {"cell": {"a": 9.329, "b": 5.448, "c": 4.931}, "sites": [["Zn", "8b", 0.1649, 0.1593, 0], ["P", "4a", 0, 0.3401, 0.4871], ["N", "4a", 0, 0.3811, 0.8335], ["N", "8b", 0.1445, 0.1958, 0.4043]], "relaxed_in": "r²SCAN", "starting_structure": "a calculated one from the Materials Project"}, "values": {"refractive_index_at_long_wavelengths": 2.14, "electronic_permittivity": 4.59, "refractive_index_at_589_nm": 2.18, "refractive_index_at_589_nm_by_polarisation": {"along a": 2.18, "along b": 2.18, "along c": 2.19}, "birefringence_at_long_wavelengths": 0.008, "birefringence_at_589_nm": 0.009, "abbe_number": 40, "onset_of_direct_absorption_at_1_per_μm_eV": 5.05, "onset_above_band_gap_eV": 0.88, "onset_of_direct_absorption_at_10_per_μm_eV": 5.86, "direct_absorption_at_589_nm_per_μm": 0, "efficiency_of_an_ideal_solar_cell_0.5_μm_thick_by_direct_absorption_percent": 0.0}, "measured": ["The measured optical gap is 3.7 eV, at an unstated temperature, by diffuse reflectance spectroscopy, on a powder, taken here to be of the form with space group Cmc2_1 (Mallmann et al., Chemistry – A European Journal, 2018).", "A measured optical gap includes the effect of vibrations, which usually narrow it, by as much as 1 eV in the widest gaps. The exciton's binding lowers it too, and only some calculations include that. It can lie above a calculated one where the gap is indirect or forbidden, or where it is read from a Tauc plot, which depends on the kind of transition that is assumed."], "ground_state": {"method": "r²SCAN", "program": "dft", "energy_above_hull_meV_per_atom": 0, "magnetic_order": "none"}, "notes_on_the_results": {"notes": ["Every transition is moved up by 1.12 eV, which makes the least direct gap 4.97 eV, as in HSE06. The band gap in HSE06 is 4.17 eV, and without phonons nothing is absorbed between the two.", "The transition across r²SCAN's least direct gap, at Γ, is allowed: its Kane energy 2|p|²/m is 2.3 eV, as a mean over polarisations (6.8 along a, 0.00 along b and 0.00 along c). Another strong transition lies only 0.10 eV higher, and isn't counted.", "Some polarisation reaches 1 per μm at 4.99 eV, and at 5.09 eV all of them do, a spread of 0.10 eV. By axis, it is first reached at 4.99 eV along a, 5.09 eV along b and 5.07 eV along c.", "Up to 12 eV, the mean ε₂, smoothed, has peaks of 6.3 at 7.6 eV, 6.4 at 9.7 eV and 6.3 at 11.4 eV.", "The onsets share the error of HSE06's gap. In our tests on crystals other than halides to which it gave 4 to 6 eV, HSE06 missed 14 measured band gaps by 0.4 eV on average, nearly always too narrow, and 28 edges of absorption by as much, either way."]}, "run_times": {"this_property": ["HSE06 single point (12 atoms, 48 k-points): 24 s on 16 vCPUs (AMD EPYC).", "r²SCAN single point with independent-particle optics, 2 runs (12 atoms, 120 k-points): 8 s (1 k-point for the optics, 20 empty bands) and 65 s (31 empty bands) on 4 vCPUs (AMD EPYC).", "Together these used 11 vCPU-minutes."]}}